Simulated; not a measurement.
{"formula": "MnPa4O10", "space_group": "I4/m", "property": "band gap", "method": {"name": "HSE06, without phonons or spin–orbit coupling", "program": "The DFT code, with its own PAW data", "known_error": "We have no test on such magnets, and in our tests on four magnetic dioxides of actinides HSE06 missed the measured gap by 0.3 eV on average."}, "notes": ["HSE06 can hold up moments and open a false gap in a compound that is really a metal, as many with one d electron or a mixed valence are.", "HSE06 with spin–orbit coupling isn't set up here for magnets.", "Spin–orbit coupling, which is left out, splits a partly filled f shell, and may change this gap markedly.", "The remaining notes are on the crystal's structure and ground state.", "Few compounds of Pa have been made, so a missing competing phase is likelier than usual.", "A partly filled 5f shell has several states in r²SCAN, and a calculation can end in one that is up to 0.1 eV per atom above the lowest, with another gap and another ranking of the magnetic orders.", "Without a U, r²SCAN can turn an insulating oxide or halide with moments into a metal.", "r²SCAN can give a metal moments that are too large, or that the real one lacks, and can choose the wrong order."], "caution": "The crystal's structure or ground state is in some doubt; see the notes after the results.", "structure": {"cell": {"a": 8.511, "c": 5.379}, "sites": [["Mn", "2a", 0, 0, 0], ["Pa", "8h", 0.2041, 0.3982, 0], ["O", "4d", 0, 0.5, 0.25], ["O", "16i", 0.1008, 0.2041, 0.2541]], "relaxed_in": "r²SCAN", "starting_structure": "a calculated one from the Alexandria database"}, "values": {"band_gap_eV": 0.27, "gap_type": null, "least_direct_gap_eV": null, "band_gap_with_spin_orbit_eV": null}, "ground_state": {"method": "r²SCAN", "program": "dft", "energy_above_hull_meV_per_atom": 0, "band_gap_eV": 0.0, "band_gap_with_spin_orbit_eV": 0.0, "magnetic_order": "ferrimagnetic"}, "notes_on_the_results": {"notes": ["By itself the majority spin has a gap of 4.33 eV, and the minority spin one of 0.27.", "The band edges were sought over the whole zone, but the least direct gap wasn't.", "HSE06's state is the lowest that the DFT code found in a search among other orbitals, spin states and valences, in the ground state's cell and magnetic order.", "It lies 1.0 meV per atom below the state that HSE06 reaches without a search, which has no gap.", "So the result hangs on a very small difference in energy.", "Atoms of Pa whose moments are alike in size in r²SCAN, at about 0.37 μB, have from 0.21 to 0.61 μB in it.", "Its electrons have less symmetry than the structure, which wasn't relaxed in that state.", "A distortion would probably widen the gap.", "The search can miss a lower state, and doesn't try orders of the charges or orbitals that need a larger cell.", "The gap is from a k-mesh of 125 points, and changes by under 1% on one of 343.", "The remaining notes are on the crystal's structure and ground state.", "The ground state's moments on protactinium are the spins alone, without the orbital moments that spin–orbit coupling brings. The real moments on protactinium, and their order, may be quite different, or they may vanish.", "The ground state's Fermi level lies about 0.4 eV above a gap of about 2.3 eV, with 2 electrons between them for every 15 atoms. r²SCAN puts the filled 5f levels of protactinium too high and the empty ones too low, which can close a gap, and then makes its magnetic order unreliable.", "Spin–orbit coupling takes the ground state's density of states at the Fermi level from 0.40 to 0.57 per eV per atom. So large a change may come from a sharp peak, and is then unreliable."]}, "run_times": {"this_property": ["HSE06 single point (15 atoms, 5×5×5 k-mesh, spin-polarised): 2.6 min on 16 vCPUs (Intel Xeon).", "HSE06 search for a lower state of the electrons (15 atoms, 5×5×5 k-mesh, spin-polarised): 2.1 h on 16 vCPUs (Intel Xeon).", "HSE06 single point with a search for the band edges (15 atoms, 5×5×5 k-mesh, spin-polarised): 6.3 min on 16 vCPUs (Intel Xeon).", "HSE06 single point with a search for the band edges, on a denser k-mesh (15 atoms, 7×7×7 k-mesh, spin-polarised): 14 min on 16 vCPUs (Intel Xeon).", "Together these used 39 vCPU-hours."]}}